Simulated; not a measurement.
{"formula": "Na2BeF4", "space_group": "P2_1/c", "property": "relaxed structure and formation energy", "method": {"name": "r²SCAN", "program": "dft", "known_error": "On oxides and halides in our tests, it missed measured formation enthalpies by 0.07 eV per atom and volumes by 1% on average. Its competing phases and elements may have used any of our builds. Put on one zero, their energies agreed within 0.13 meV per atom in nine of ten, but about one magnetic run in fifty ended in another state."}, "notes": ["A learned potential took the relaxation's first steps, and DFT finished it. No distortion of lower symmetry was looked for, except any that an order of spins or orbitals brings, so the crystal may be unstable against one.", "The hull is built from a list of measured and predicted phases of these elements, in the same method. Most of those were relaxed by a learned potential and then loosely by DFT, which in a few left the potential's cell as it was.", "A label such as Na1 counts that element's sites, in the structure's order.", "The formation energy is relative to bcc Na, hcp Be and F₂ molecules.", "The gap of a halide in r²SCAN is typically 25 to 35% too narrow, by our tests."], "structure": {"cell": {"a": 5.533, "b": 7.926, "c": 8.773, "beta": 118.44}, "sites": [["Na", "4e", 0.0865, 0.1562, 0.3735], ["Na", "4e", 0.3531, 0.0137, 0.1338], ["Be", "4e", 0.2544, 0.6952, 0.9621], ["F", "4e", 0.0154, 0.6821, 0.433], ["F", "4e", 0.1743, 0.6067, 0.7896], ["F", "4e", 0.2876, 0.5644, 0.1015], ["F", "4e", 0.4818, 0.1957, 0.9777]], "relaxed_in": "r²SCAN", "before_relaxation": {"source": "a measured one from the Crystallography Open Database", "space_group": "P2_1/c", "cell": {"a": 5.559, "b": 8.07, "c": 8.898, "beta": 118.71}, "sites": [["Na", "4e", 0.0906, 0.1565, 0.3753], ["Na", "4e", 0.3554, 0.0136, 0.1369], ["Be", "4e", 0.254, 0.698, 0.9614], ["F", "4e", 0.0148, 0.6818, 0.4314], ["F", "4e", 0.1777, 0.6077, 0.793], ["F", "4e", 0.2873, 0.5705, 0.1002], ["F", "4e", 0.4858, 0.195, 0.98]]}}, "values": {"formation_energy_eV_per_atom": -3.249, "energy_above_hull_meV_per_atom": 0, "cohesive_energy_eV_per_atom": 4.6, "band_gap_eV": 7.8, "gap_is_direct": true, "least_direct_gap_eV": 7.8, "density_g_per_cm3": 2.57, "volume_Å3_per_atom": 12.08, "magnetic_order": "none", "dimensions_of_bonding": 3, "is_polar": false, "nearest_neighbours_Å": {"Be–F": 1.53, "Na–F": 2.25}, "neighbours": {"Na1": "7 F at 2.26 to 2.49 Å", "Na2": "6 F at 2.25 to 2.42 Å", "Be": "4 F (1 at 1.53, 1 at 1.55 and 2 at 1.56 Å) [BeF₄ tetrahedron]", "F1": "1 Be at 1.56 Å and 4 Na at 2.27 to 2.48 Å", "F2, F3 and F4": "1 Be at 1.53 to 1.56 Å and 3 Na at 2.25 to 2.49 Å"}, "shortest_distances_of_other_pairs_Å": {"Na–Be": 2.86, "Na–Na": 3.29, "Be–Be": 3.96}, "lowest_mixture_of_other_formulas": [{"formula": "NaBeF3", "space_group": "C2/c", "share_of_atoms": 0.714, "formation_energy_eV_per_atom": -3.33, "structure_is_by_analogy": true}, {"formula": "NaF", "space_group": "Fm-3m", "share_of_atoms": 0.286, "formation_energy_eV_per_atom": -2.951, "structure_is_from": "the Materials Project"}], "energy_above_that_mixture_meV_per_atom": -28}, "measured": ["Measured at an unlisted temperature: a = 5.559 Å, b = 8.070 Å, c = 8.898 Å and β = 118.71° (Deganello, Acta Crystallographica B 29, 2593, 1973; COD 2106292). The relaxed volume is 3.4% smaller. In the measured cell, the relaxed fractional coordinates put every atom within 0.05 Å of its measured place.", "Measured: density 2.477 g/cm³ (γ', monoclinic, 293 K, pycnometry).", "Measured: volume 12.51 Å³/atom (diffraction)."], "notes_on_the_results": {"notes": ["Through its 7 F, Na1 shares edges with 4 Na and 3 Be, and corners with 8 Na and 1 Be. Through its 6 F, Na2 shares edges with 5 Na and 1 Be, and corners with 4 Na (Na–F–Na 110 to 134°) and 4 Be. Through its 4 F, Be shares edges with 4 Na, and corners with 5 Na.", "Another structure of this formula, one from the Materials Project in space group Pnma, lies 3 meV per atom below the crystal, which counts as a tie, and its volume is about 2% larger.", "The relaxed crystal is itself among the listed phases, one from the Materials Project, and the Materials Project or the COD lists a sample in its space group.", "No moments survive from a start with parallel spins.", "The band gap is direct, at Γ."]}, "run_times": {"relaxation_and_ground_state": ["r²SCAN single point, 2 runs (28 atoms): 9 s (36 k-points, spin-polarised) and 12 s (120 k-points) on 16 vCPUs (AMD EPYC).", "r²SCAN relaxation (28 atoms, 36 k-points, 4 steps): 9 s on 16 vCPUs (AMD EPYC).", "r²SCAN single point with band energies (28 atoms, 36 k-points, bands at 75 k-points): 13 s on 16 vCPUs (AMD EPYC).", "r²SCAN single point with band energies (28 atoms, 36 k-points, bands at 5 k-points): 12 s on 4 vCPUs (AMD EPYC).", "Together these used 12 vCPU-minutes."]}}